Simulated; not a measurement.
{"formula": "La6Ir3Au", "space_group": "P2_1/m", "property": "orbital make-up of the electronic states", "method": {"name": "r²SCAN, with Löwdin's projections of the states", "program": "our DFT code", "known_error": "In our tests on 61 crystals, our DFT code and VASP agreed within 0.05 eV on a centre and 1 point on a share nine times in ten, but another choice of orbitals often changes a share by 10 to 60% of itself, and typically moves a centre by 0.1 eV, or by 0.3 for an early metal's d and 0.7 for a metal's p."}, "notes": ["Our DFT code projects the states on free atoms' orbitals, made orthogonal by Löwdin's method, and our own script averages over energy, so counts and shares are approximate.", "A shell's centre is the mean energy of the middle 80% of its filled states, over all its element's atoms, and its marks are the means around their 10% and 90% points. Its count includes its share of the bonds, so a formally empty shell has one too.", "Energies are from the Fermi level, and states are counted down to −12 eV, or −17 for La 5d. A shell may have gaps between its marks, so its centre is a mean and needn't be a level. Weight in a distant band can pull a mark far out, and the centre too.", "Densities of states are of both spins, and are converged to about 5%, except beside narrow peaks and in dips. Those at the Fermi level are averaged over about 0.1 eV, so beside a steep edge they take in its tail.", "The rest of the states lies in shells that aren't named, such as most elements' outer s, or in no orbital, as between the atoms. Most metals' empty p shells aren't projected on, so their neighbours' counts and shares take in part of that weight.", "The d shell of La is wide enough to take in part of the neighbours' states, so its weight in the filled states and at the Fermi level can be too high.", "The f shell of La is empty in the free atom, so its count is mixed in from other states, and its weight in the filled states and at the Fermi level depends much on the projection.", "These states are calculated without spin–orbit coupling, which would split Au 5d and Ir 5d."], "values": {"filled_shells": {"La 5d": {"electrons_per_atom": 2.1, "centre_eV": -2.27, "lower_mark_eV": -4.0, "upper_mark_eV": -0.3}, "La 4f": {"electrons_per_atom": 0.2, "centre_eV": -2.32, "lower_mark_eV": -3.5, "upper_mark_eV": -0.3}, "Ir 5d": {"electrons_per_atom": 8.0, "centre_eV": -2.73, "lower_mark_eV": -3.4, "upper_mark_eV": -2.3}, "Au 5d": {"electrons_per_atom": 9.6, "centre_eV": -4.88, "lower_mark_eV": -5.0, "upper_mark_eV": -4.6}}, "states_at_the_fermi_level_per_eV_per_atom": 0.61, "mean_states_per_eV_per_atom_in_ranges_from_the_fermi_level": {"−1.5 to 0 eV": 0.52, "−0.3 to 0 eV": 0.63, "0 to 0.3 eV": 0.73, "0 to 1.5 eV": 1.2}, "shares_at_the_fermi_level_percent": {"La 5d": 65, "La 4f": 6, "Ir 5d": 5, "Au 5d": 1, "the rest": 23}, "states_at_the_fermi_level_per_eV_per_atom_of_its_element": {"La 5d": 0.66, "La 4f": 0.064, "Ir 5d": 0.11, "Au 5d": 0.04}}, "structure": {"cell": {"a": 12.143, "b": 4.26, "c": 12.304, "beta": 109.8}, "sites": [["La", "2e", 0.0474, 0.25, 0.3787], ["La", "2e", 0.2371, 0.25, 0.7831], ["La", "2e", 0.4068, 0.25, 0.5685], ["La", "2e", 0.4455, 0.25, 0.1043], ["La", "2e", 0.7369, 0.25, 0.7331], ["La", "2e", 0.9044, 0.25, 0.0513], ["Ir", "2e", 0.4221, 0.25, 0.3393], ["Ir", "2e", 0.6692, 0.25, 0.051], ["Ir", "2e", 0.9964, 0.25, 0.7941], ["Au", "2e", 0.8034, 0.25, 0.4349]], "relaxed_in": "r²SCAN", "starting_structure": "a calculated one from the Alexandria database"}, "ground_state": {"method": "r²SCAN", "program": "our DFT code", "energy_above_hull_meV_per_atom": 2, "magnetic_order": "none"}, "notes_on_the_results": {"notes": ["Within 1.5 eV of the Fermi level the density of states, per eV and atom and averaged over about 0.1 eV, is highest (1.52) at the upper end of that range. Within 1.5 eV of the Fermi level it is lowest (0.20) at the lower end of that range."]}, "run_times": {"this_property": ["Our DFT code, r²SCAN single point with density of states (20 atoms, 72 k-points, 576-point k-mesh for the density of states): 2.6 min on 16 vCPUs (AMD EPYC)."]}}